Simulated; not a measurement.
{"formula": "BaAmO3", "space_group": "C2/c", "property": "magnetic ground state among collinear orders", "method": {"name": "r²SCAN", "program": "dft", "known_error": "On compounds of Ce, Yb and the actinides in our tests, it told rightly whether a magnet has a net moment or is an antiferromagnet in 29 of 41, and gave moments to 30 of 43 that have no magnetic order."}, "notes": ["The moments are spins alone, and a site's is that within a sphere whose radius is about 0.4 of its atom's shortest bond.", "A label such as O2 counts that element's sites, in the structure's order.", "The values with spin–orbit coupling rest on a further run, with no atom moved and the spins started along c. All the others leave it out.", "Nearly all the compounds of Am from which the hull is built are copies of like elements' compounds, so a missing competing phase is likelier than usual.", "A partly filled 5f shell has several states in r²SCAN, and a calculation can end in one that is up to 0.1 eV per atom above the lowest, with another gap and another ranking of the magnetic orders. An order of the 5f electrons can distort a crystal far more here than it really does: in our tests it strained a cubic one by 3.5%. In our tests against measurement, r²SCAN bound trivalent americium too weakly, by about 0.8 eV for each Am atom, and tetravalent by 0.4. So it can make americium divalent where it really isn't.", "The moments on americium are the spins alone, without the orbital moment, which opposes the spin and is usually as large or larger. The real moments on americium, and their order, may be quite different, or they may vanish.", "r²SCAN puts the filled 5f levels of americium too high and the empty ones too low, so the real gap may be much wider than r²SCAN's, as it was by 1.5 to 2 eV in our tests of three dioxides."], "caution": "Some of these results are doubtful; see the notes after them.", "values": {"magnetic_order": "antiferromagnetic", "kind_of_order_is_decided_in_this_method": true, "net_moment_μB_per_formula_unit": 0.0, "site_moments_μB": {"Am": [4.61, -4.61], "O2": [0.09, -0.09]}, "with_spin_orbit": {"sizes_of_spin_moments_μB": {"Am": 4.4}}, "without_it_on_the_same_k_points": {"sizes_of_spin_moments_μB": {"Am": 4.61}}, "list_of_orders_from_another_structure_or_filling": [{"order": "the ground state's order (spins opposed in 1/3 of the Am–Am pairs at 4.37 Å and 2/3 at 6.14 Å)", "energy_meV_per_magnetic_atom": -58}, {"order": "parallel spins", "energy_meV_per_magnetic_atom": 0}, {"order": "spins opposed in half of the Am–Am pairs at 4.37 Å and 1/3 at 6.14 Å", "energy_meV_per_magnetic_atom": 10.5}, {"order": "spins opposed in 2/3 of the Am–Am pairs at 4.37 Å and 2/3 at 6.14 Å", "energy_meV_per_magnetic_atom": 44}, {"order": "spins opposed in all of the Am–Am pairs at 4.37 Å and none at 6.14 Å", "energy_meV_per_magnetic_atom": 309}]}, "structure": {"cell": {"a": 10.604, "b": 6.238, "c": 6.153, "beta": 124.82}, "sites": [["Ba", "4e", 0, 0.2446, 0.25], ["Am", "4c", 0.25, 0.25, 0], ["O", "4e", 0, 0.8025, 0.25], ["O", "8f", 0.2274, 0.4524, 0.6927]], "relaxed_in": "r²SCAN", "starting_structure": "a guess, made by putting other elements into another crystal's structure, with its cell estimated from like compounds, by learned potentials and a fit to DFT's volumes"}, "ground_state": {"method": "r²SCAN", "program": "dft", "energy_above_hull_meV_per_atom": 0}, "notes_on_the_results": {"notes": ["By their coarse meshes of k-points, the list's energies can be several meV off.", "The crystal's relaxation began in space group R-3c with 10 atoms in the primitive cell, and didn't keep that symmetry.", "Spins are opposed in all of the Am–Am pairs at 4.35 Å and in none at 4.38 Å. The spins form alternating (100) layers, 4.4 Å apart. The pairs that O bridges at over 140° are Am–O–Am at 4.35 Å (163°), all opposed; and Am–O–Am at 4.38 Å (159°), all parallel.", "This is the lowest state found from ten collinear starts. The list's distances and energies, per Am, are from rougher runs with fewer k-points, on the structure to which parallel spins first relaxed. With the two compared states relaxed and with the full k-points, this state lies 5.5 meV per Am below parallel spins. The list leaves out further states, from +83 up. In the list, the states at 0 and +309 are metals.", "The starting structure's symmetry leaves electrons in a partly filled degenerate level, which this order's lower symmetry splits. Parallel spins weren't found with the same distortion, so the small difference between the two may hold more than a coupling of the spins.", "Spin–orbit coupling, which the search of orders leaves out, splits an f shell's levels by itself, so the real crystal may gain nothing by distorting.", "The list is from before parallel spins gained 94 meV per Am, so its differences hold much of that gain, and aren't couplings of the spins."]}}